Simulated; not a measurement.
{"formula": "Sr4Zn2In", "space_group": "R-3m", "property": "optical response and colour of a metal", "method": {"name": "r²SCAN", "program": "dft", "known_error": "In our tests on 21 metals, its reflectance near 633 nm missed the measured one by 4 percentage points in the median, but by 19 to 28 in copper, TiN and AuAl₂, and in an earlier test by 38 in VN."}, "notes": ["The spectrum is that of independent particles, without local fields or spin–orbit coupling. The free electrons' damping isn't calculated, but taken as 0.1 eV. The transitions between bands are smeared by 0.1 eV, and their lifetimes, which would smooth peaks and dips, are left out.", "A reflectance is a flat surface's at normal incidence, and the colour is that of its mirror reflection in daylight. They and ε are means over polarisations. The film is free-standing and has that mean ε, and the sunlight is AM1.5G. The sphere is far smaller than the wavelength, and a value for a range is a mean over photon energy.", "The lowest plasmon is taken as the first energy at which ε₁ rises through zero with an ε₂ under 2, or under 5 if that zero is sharp. The strongest peak of energy loss can lie far higher. Over 8 eV ε₁ often grazes zero, so the plasmon can be many eV wide, and another zero could have counted. Its energy hasn't been tested against measurement."], "structure": {"cell": {"a": 5.571, "c": 27.289}, "sites": [["Sr", "6c", 0, 0, 0.1256], ["Sr", "6c", 0, 0, 0.3773], ["Zn", "6c", 0, 0, 0.2523], ["In", "3a", 0, 0, 0]], "relaxed_in": "r²SCAN", "starting_structure": "a calculated one from the Alexandria database"}, "values": {"unscreened_plasma_energy_of_free_electrons_eV": 2.87, "least_unscreened_plasma_energy_over_polarisations_eV": 2.72, "polarisation_of_plasmon_and_onset": "none, as they are those of the mean ε", "lowest_plasmon_eV": 9.45, "interband_onset_eV": null, "reflectance_percent": {"450 nm": 55, "550 nm": 59, "633 nm": 62, "650 nm": 63}, "permittivity_at_633_nm": {"ε1": -7.2, "ε2": 9.5}, "interband_ε2": {"0.5 eV": 57, "0.75 eV": 54, "1 eV": 39, "1.25 eV": 26, "1.5 eV": 15, "2 eV": 9.3, "3 eV": 4.4, "5 eV": 4.0}, "plasmonic_quality_−ε1/ε2_at_633_nm": 0.76, "colour_CIELAB": {"L*": 82, "a*": 0, "b*": 4, "C*": 4}, "sunlight_absorbed_by_an_opaque_piece_percent": 35, "daylight_through_a_10_nm_film_percent": 43, "width_of_hyperbolic_range_eV": 0.0, "absorption_of_a_small_sphere_in_water_um2_per_um3": {"400 to 700 nm": 40, "700 to 1350 nm": 5.8}, "mean_interband_ε2_from_800_to_2500_nm": 38}, "ground_state": {"method": "r²SCAN", "program": "dft", "energy_above_hull_meV_per_atom": 79, "magnetic_order": "none"}, "notes_on_the_results": {"notes": ["The free electrons' plasma energy is 2.87 eV (2.9 across c and 2.7 along c). The mean ε₁ first rises through zero at 4.06 eV, but with an ε₂ of 3.1 that is too damped to count as a plasmon. With such a loss a zero counts only if its width is under a fifth of its energy, and this one's width is 1.70 eV. The lowest zero that is sharp, or has little loss, is the plasmon at 9.45 eV.", "Up to 8 eV, the mean ε₂ of the transitions between bands has a local peak of 5.8 at 4.8 eV. It is already over 1 at 0.3 eV, the lowest energy that is looked at, so no onset is given. A clear window, in which it stays under 1 just above the plasmon, is looked for only where the plasmon lies under 5 eV.", "At 633 nm, depending on the polarisation, it reflects 61% across c and 63% along c, a contrast of 2 points.", "Between 0.5 and 5 eV, a small sphere of it in water absorbs with its most prominent peak at 3.36 eV, where its cross-section for each volume is 88 μm² per μm³ and ε is −2.4 + 3.3i for the polarisation that absorbs most. By 5 eV that cross-section has risen further, to 132. The sphere's plasmon needs ε₁ near −3.5 and a small ε₂.", "From 0.43 eV to 0.87 eV, ε₁ is negative for one polarisation and positive for another, and that is the widest of several such stretches. But to count as hyperbolic it has to be larger in size than ε₂ in both, and no such range is 0.05 eV wide. Within that stretch it comes nearest at 0.76 eV, where ε is −13 + 58i across c and 6.2 + 52i along c."]}, "run_times": {"this_property": ["r²SCAN single point with independent-particle optics (7 atoms, 256 k-points, 125 bands, k·p interpolation between the k-points): 45 s on 4 vCPUs (AMD EPYC)."]}}